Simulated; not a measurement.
{"formula": "Ho2O2(CN2)", "space_group": "P-3m1", "property": "Seebeck coefficient against doping and temperature", "of": {"carriers": "electrons"}, "method": {"name": "Boltzmann equation at a constant relaxation time, on r²SCAN's bands with spin–orbit coupling", "program": "VASP 6.6.1 and BoltzTraP2 26.3.1", "known_error": "In our only tests with gaps over 1 eV in r²SCAN, on three oxides and TiCoSb, whose gaps reach 2.2 eV, it fell short of all 14 measured coefficients, typically by a third. Our checks add no k-points between the lines that a note describes, so a value can occasionally be off by several times what they show, above all where many bands cross near an edge, as in a supercell."}, "notes": ["The bands are VASP's, with its own PAW files, since our DFT code can't give spin–orbit coupling with the PAW files that we made to hold 4f in the core. So their gap without the coupling can differ from the ground state's.", "Each mass is that of one parabolic band with as many electrons and the same conductivity or Seebeck coefficient.", "The values without an axis are for grains of all orientations side by side.", "While one sign of carrier conducts, the coefficient depends on how the relaxation time changes with energy, and not on its length. The second set of values has scattering in proportion to the density of states, which in doped crystals missed measurements by more, nearly always falling short, and sometimes had the wrong sign.", "Doping only moves the Fermi level in the static crystal's bands, which is crude at 10²¹ per cm³. Phonon drag and polarons are left out, and whether the crystal can be so doped or so heated isn't calculated.", "The remaining notes are on the crystal's structure and ground state.", "Ho is calculated as trivalent, with its 4f electrons held in the core, so their moment and levels are left out. Its PAW file is pslibrary's, regenerated with an added f projector that was set by agreement with VASP.", "The gap in r²SCAN is usually too narrow, but the 4f levels that are left out, above all Pr's and Tb's, can really lie inside a wide gap, and make the real one narrower still."], "values": {"net_doping_per_cm3": [1e+18, 1e+19, 1e+20, 1e+21], "seebeck_coefficient_microvolt_per_K": {"300 K": [-455, -261, -100, -45], "600 K": [-554, -357, -177, -82], "900 K": [-625, -427, -241, -115]}, "seebeck_coefficient_with_scattering_by_density_of_states_microvolt_per_K": {"300 K": [-405, -213, -60, 31], "600 K": [-491, -295, -115, 9], "900 K": [-545, -348, -159, -15]}, "seebeck_coefficient_by_axis_microvolt_per_K": {"a": {"300 K": [-457, -263, -103, -46], "600 K": [-559, -363, -183, -85], "900 K": [-632, -435, -249, -119]}, "c": {"300 K": [-445, -251, -84, -26], "600 K": [-524, -327, -140, -40], "900 K": [-577, -379, -189, -70]}}, "conductivity_over_relaxation_time_1e18_per_ohm_m_s": {"300 K": [0.039, 0.38, 3.6, 26], "600 K": [0.036, 0.36, 3.4, 25], "900 K": [0.032, 0.32, 3.1, 23]}, "conductivity_over_relaxation_time_by_axis_1e18_per_ohm_m_s": {"a": {"300 K": [0.047, 0.47, 4.5, 36], "600 K": [0.045, 0.44, 4.3, 35], "900 K": [0.041, 0.41, 4.0, 32]}, "c": {"300 K": [0.022, 0.22, 1.9, 5.6], "600 K": [0.018, 0.18, 1.5, 5.4], "900 K": [0.013, 0.13, 1.2, 5.1]}}, "fermi_level_above_the_conduction_band_bottom_eV": {"300 K": [-0.07, -0.01, 0.1, 0.35], "600 K": [-0.2, -0.08, 0.07, 0.33], "900 K": [-0.36, -0.18, 0.02, 0.3]}, "conductivity_mass_in_electron_masses": {"300 K": [0.73, 0.73, 0.78, 1.1], "600 K": [0.79, 0.79, 0.83, 1.1], "900 K": [0.88, 0.89, 0.92, 1.2]}, "seebeck_mass_in_electron_masses": {"300 K": [0.74, 0.74, 0.77, 1.5], "600 K": [0.8, 0.8, 0.84, 1.4], "900 K": [0.92, 0.93, 0.98, 1.4]}, "highest_power_factor_over_relaxation_time_1e10_W_per_m_K2_s": {"300 K": 5.2, "600 K": 17, "900 K": 31}, "doping_at_that_power_factor_per_cm3": {"300 K": 1e+21, "600 K": 1e+21, "900 K": 1e+21}, "seebeck_coefficient_at_that_power_factor_microvolt_per_K": {"300 K": -45, "600 K": -82, "900 K": -115}, "with_a_coefficient_of_at_least_100_microvolt_per_K": {"highest_power_factor_over_relaxation_time_1e10_W_per_m_K2_s": {"300 K": 3.7, "600 K": 13}, "doping_at_that_power_factor_per_cm3": {"300 K": 6e+19, "600 K": 4e+20}, "seebeck_coefficient_at_that_power_factor_microvolt_per_K": {"300 K": -131, "600 K": -100}}, "gap_of_these_bands_eV": 4.36}, "structure": {"cell": {"a": 3.679, "c": 8.131}, "sites": [["Ho", "2d", "1/3", "2/3", 0.3233], ["C", "1a", 0, 0, 0], ["O", "2d", "1/3", "2/3", 0.6026], ["N", "2c", 0, 0, 0.1509]], "relaxed_in": "r²SCAN", "starting_structure": "a calculated one from the Materials Project"}, "ground_state": {"method": "r²SCAN", "program": "our DFT code", "energy_above_hull_meV_per_atom": 0, "magnetic_order_without_4f_moments": "none"}, "notes_on_the_results": {"notes": ["The bands have a gap of 4.36 eV, against a gap of 4.39 eV without spin–orbit coupling. The 4f electrons of Ho are held in the core. That leaves out their moments, which would scatter the carriers, and their levels, which may lie in the gap and trap them.", "Within 0.3 eV of their bottom, the conduction bands have minima at Γ (one valley).", "The sums count the calculated bands' states within 1.2 eV of the band edges, with BoltzTraP2's limit on the Fermi function's argument (fd._FD_XMAX) set to 60. For the second set, our script finds the mean squared velocity at each energy in bins of 0.005 meV, on up to eight randomly shifted k-meshes.", "BoltzTraP2 interpolated the bands from 477 k-points that symmetry leaves distinct, and misses further points near the edges by about 1 meV. The crystal's lattice planes lie up to 8.1 Å apart, so each k-point near a band edge was put on a line of 20 across the zone, at right angles to those planes. As a check, the sums were repeated with lines of half as many, and with a Fourier series that is smoother from one line to the next, each time with other random shifts. That changes the given tables of Seebeck coefficients and conductivities by 1% or less, with a coefficient's size taken as at least 86 μV/K and at most 500.", "The highest power factor is sought among the dopings of 10¹⁷ to 10²¹ per cm³ that give the coefficient the carriers' own sign, and leave the Fermi level within 0.5 eV of the gap. At 300, 600 and 900 K it is still rising at one of those limits. At 300 and 600 K its coefficient is under 100 μV/K in size, so the carriers' own conduction of heat would leave a poor thermoelectric.", "The remaining notes are on the crystal's structure and ground state.", "An estimate puts this formula's other structure higher. It rests on a stored DFT result in VASP's r²SCAN, shifted by a fit to the scale of our DFT code's r²SCAN. Only the shift depends on a structure that a learned potential relaxed."]}, "run_times": {"this_property": ["VASP, r²SCAN single point, 2 runs (7 atoms): 31 s (75 k-points, light settings) and 39 s (243 k-points) on 4 vCPUs (AMD EPYC).", "VASP, r²SCAN single point with band energies, 3 runs (7 atoms, 108 k-points): from 42 s (bands at 21 k-points) to 2.0 min (bands at 154 k-points) on 4 vCPUs (AMD EPYC), summing to 3.5 min.", "VASP, r²SCAN+SOC single point with band energies, 4 runs (7 atoms, 108 k-points): from 5.7 min (bands at 58 k-points) to 8.7 min (bands at 173 k-points) on 16 vCPUs (AMD EPYC), summing to 31 min.", "BoltzTraP2, band interpolation and Boltzmann transport, 3 runs (7 atoms, 10 bands): from 49 s (242 irreducible k-points) to 65 s (477 irreducible k-points) on 4 vCPUs (AMD EPYC), summing to 2.9 min.", "BoltzTraP2, band interpolation and search for valleys (7 atoms, 10 bands, 138 irreducible k-points): 3 s on 4 vCPUs (AMD EPYC).", "Together these used 8.8 vCPU-hours."]}}